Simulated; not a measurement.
{"formula": "AgReF6", "space_group": "R-3", "property": "band gap and magnetic moments under pressure", "method": {"name": "r²SCAN, from cells of slightly less and more volume with the shape and atoms relaxed, at 0 K", "program": "dft", "known_error": "In our tests of r²SCAN on nine mostly stiff crystals without moments, the gap's dE/d ln V was on average 1.0 eV from the measured one and its dE/dP 7 meV per GPa, though a soft crystal's error per GPa can be many times that, and those tests say nothing of a magnet's slopes."}, "notes": ["The slopes leave out spin–orbit coupling, which can change them.", "The remaining notes are on the crystal's structure and ground state.", "The magnetic orders were compared without spin–orbit coupling, which is strong on Re, and can change which is lowest.", "r²SCAN can choose the wrong magnetic order, or give one to a crystal that really has none."], "caution": "Some of these results are doubtful; see the notes after them.", "structure": {"cell": {"a": 5.222, "c": 15.674}, "sites": [["Ag", "3a", 0, 0, 0], ["Re", "3b", 0, 0, 0.5], ["F", "18f", 0.0172, 0.3023, 0.4289]], "relaxed_in": "r²SCAN", "starting_structure": "a calculated one, made by putting other elements into a structure from the Materials Project or the Crystallography Open Database and relaxing it with the learned potential PET-OMat"}, "values": {"gap_slope_with_pressure_meV_per_GPa": -70.2, "gap_slope_with_log_volume_eV": 1.02, "least_direct_gap_slope_with_log_volume_eV": 0.51, "log_moment_slope_with_log_volume": -0.03, "hydrostatic_bulk_modulus_GPa": 14.6}, "ground_state": {"method": "r²SCAN", "program": "dft", "energy_above_hull_meV_per_atom": 0, "band_gap_eV": 0.21, "band_gap_with_spin_orbit_eV": 0.22, "magnetic_order": "ferromagnetic", "kind_of_order_is_decided_in_this_method": false}, "notes_on_the_results": {"notes": ["With 1% less and more volume (steps of 0.01 in ln V), and the shape and atoms relaxed, in the same magnetic order, the pressure changes by +0.16 and −0.14 GPa, which is a bulk modulus of 14.6 GPa. Each 1% of volume changes a by 0.37% and c by 0.27%.", "The r²SCAN gap changes by −10 meV when squeezed and by +10 meV when stretched, so dE/d ln V is 1.02 eV and dE/dP is −70.2 meV per GPa.", "The least direct gap changes by −5 meV when squeezed and by +5 meV when stretched, so its dE/d ln V is 0.51 eV and its dE/dP is −34.9 meV per GPa.", "The integral of the spin density's size, which is 0.27 μB per atom, changes by +0.03% when squeezed and by −0.03% when stretched, so d ln m/d ln V is −0.03. The net moment doesn't change.", "A slope of under 1 eV in the volume is within the method's error, so even its sign is unsure.", "The remaining notes are on the crystal's structure and ground state.", "The magnetic order is undecided, since the lowest states are too close to rank with confidence.", "A distortion to a lower symmetry strains the crystal by up to 2.5% and shifts atoms by up to 0.06 Å, which is averaged out in the structure that is given.", "Without a U, the gap in r²SCAN of a compound with moments on an open d shell can be several times too narrow."]}, "run_times": {"this_property": ["r²SCAN relaxation in a fixed cell, 11 runs (8 atoms, 336 k-points, spin-polarised): from 8 s (1 step) to 66 s (8 steps) on 16 vCPUs, summing to 7.5 min.", "r²SCAN single point with band energies, 3 runs (8 atoms, 336 k-points, bands at 546 k-points, spin-polarised): 29 to 42 s each on 16 vCPUs (Intel Xeon), summing to 1.7 min.", "Together these used 2.5 vCPU-hours."]}}